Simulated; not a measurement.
{"formula": "Ti3GaO", "space_group": "Cmcm", "property": "orbital make-up of the electronic states", "method": {"name": "r²SCAN, with Löwdin's projections of the states", "program": "our DFT code", "known_error": "In our tests on 61 crystals, our DFT code and VASP agreed within 0.05 eV on a centre and 1 point on a share nine times in ten, but another choice of orbitals often changes a share by 10 to 60% of itself, and typically moves a centre by 0.1 eV, or by 0.3 for an early metal's d and 0.7 for a metal's p."}, "notes": ["Our DFT code projects the states on free atoms' orbitals, made orthogonal by Löwdin's method, and our own script averages over energy, so counts and shares are approximate.", "A shell's centre is the mean energy of the middle 80% of its filled states, over all its element's atoms, and its marks are the means around their 10% and 90% points. Its count includes its share of the bonds, so a formally empty shell has one too.", "What a shell has below the lowest energy that is counted, as in the 2s bands of N, O and F, is left out, so its count can be short.", "Energies are from the Fermi level, and states are counted down to −12 eV, or −17 for Ga 4s. A shell may have gaps between its marks, so its centre is a mean and needn't be a level. Weight in a distant band can pull a mark far out, and the centre too.", "Densities of states are of both spins, and are converged to about 5%, except beside narrow peaks and in dips. Those at the Fermi level are averaged over about 0.1 eV, so beside a steep edge they take in its tail.", "The rest of the states lies in shells that aren't named, such as most elements' outer s, or in no orbital, as between the atoms. Most metals' empty p shells aren't projected on, so their neighbours' counts and shares take in part of that weight."], "values": {"filled_shells": {"Ti 3d": {"electrons_per_atom": 2.8, "centre_eV": -1.84, "lower_mark_eV": -6.4, "upper_mark_eV": -0.3}, "Ga 4s": {"electrons_per_atom": 1.2, "centre_eV": -7.09, "lower_mark_eV": -8.8, "upper_mark_eV": -4.5}, "Ga 4p": {"electrons_per_atom": 2.6, "centre_eV": -2.65, "lower_mark_eV": -5.3, "upper_mark_eV": -1.3}, "O 2p": {"electrons_per_atom": 4.9, "centre_eV": -7.7, "lower_mark_eV": -8.4, "upper_mark_eV": -6.7}}, "states_at_the_fermi_level_per_eV_per_atom": 0.65, "mean_states_per_eV_per_atom_in_ranges_from_the_fermi_level": {"−1.5 to 0 eV": 0.64, "−0.3 to 0 eV": 0.53, "0 to 0.3 eV": 0.7, "0 to 1.5 eV": 0.8}, "shares_at_the_fermi_level_percent": {"Ti 3d": 89, "Ga 4p": 5, "O 2p": 1, "the rest": 4}, "states_at_the_fermi_level_per_eV_per_atom_of_its_element": {"Ti 3d": 0.97, "Ga 4s": 0.012, "Ga 4p": 0.15, "O 2p": 0.042}}, "structure": {"cell": {"a": 3.108, "b": 10.509, "c": 8.219}, "sites": [["Ti", "4c", 0, 0.0429, 0.25], ["Ti", "8f", 0, 0.3696, 0.0422], ["Ga", "4c", 0, 0.7457, 0.25], ["O", "4a", 0, 0, 0]], "relaxed_in": "r²SCAN", "starting_structure": "a calculated one, made by putting other elements into a structure from the Materials Project or the Crystallography Open Database and relaxing it with the learned potential PET-OMat"}, "ground_state": {"method": "r²SCAN", "program": "our DFT code", "energy_above_hull_meV_per_atom": 0, "magnetic_order": "none"}, "notes_on_the_results": {"notes": ["Within 1.5 eV of the Fermi level the density of states, per eV and atom and averaged over about 0.1 eV, is highest (1.29) at the upper end of that range. Within 1.5 eV of the Fermi level it is lowest (0.44) at −1.25 eV."]}, "run_times": {"this_property": ["Our DFT code, r²SCAN single point with density of states (10 atoms, 720 k-points, 3,872-point k-mesh for the density of states): 33 s on 16 vCPUs (AMD EPYC)."]}}